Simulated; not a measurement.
{"formula": "BaGaIO6", "space_group": "P312", "property": "band gap under pressure", "method": {"name": "r²SCAN, from cells of slightly less and more volume with the shape and atoms relaxed, at 0 K", "program": "dft", "known_error": "In our tests of r²SCAN on nine mostly stiff crystals without moments, the gap's dE/d ln V was on average 1.0 eV from the measured one and its dE/dP 7 meV per GPa, though a soft crystal's error per GPa can be many times that."}, "notes": ["The slopes leave out spin–orbit coupling, which can change them.", "The remaining notes are on the crystal's structure and ground state.", "The gap in r²SCAN is typically 20 to 30% too narrow, by our tests."], "values": {"gap_slope_with_pressure_meV_per_GPa": 41.1, "gap_slope_with_log_volume_eV": -3.84, "least_direct_gap_slope_with_log_volume_eV": -4.16, "hydrostatic_bulk_modulus_GPa": 93.5}, "structure": {"cell": {"a": 5.163, "c": 5.813}, "sites": [["Ba", "1a", 0, 0, 0], ["Ga", "1d", "1/3", "2/3", 0.5], ["I", "1f", "2/3", "1/3", 0.5], ["O", "6l", 0.3911, 0.0144, 0.6866]], "relaxed_in": "r²SCAN", "starting_structure": "a calculated one from the Alexandria database"}, "ground_state": {"method": "r²SCAN", "program": "dft", "energy_above_hull_meV_per_atom": 0, "band_gap_eV": 3.3, "band_gap_with_spin_orbit_eV": 3.29, "magnetic_order": "none"}, "notes_on_the_results": {"notes": ["With 2% less and more volume (steps of 0.02 in ln V), and the shape and atoms relaxed, the pressure changes by +1.96 and −1.78 GPa, which is a bulk modulus of 93.5 GPa. Each 1% of volume changes a by 0.22% and c by 0.56%.", "The r²SCAN gap changes by +75 meV when squeezed and by −79 meV when stretched, so dE/d ln V is −3.84 eV and dE/dP is 41.1 meV per GPa.", "The least direct gap changes by +82 meV when squeezed and by −85 meV when stretched, so its dE/d ln V is −4.16 eV and its dE/dP is 44.5 meV per GPa."]}, "run_times": {"this_property": ["r²SCAN relaxation in a fixed cell, 7 runs (9 atoms, 7×7×7 k-mesh): from 8 s to 16 s (both of those: 2 steps) on 16 vCPUs (Intel Xeon), summing to 86 s.", "r²SCAN single point with band energies, 3 runs (9 atoms, 81 k-points, bands at 40 k-points): 13 s each on 4 vCPUs (Intel Xeon), summing to 39 s.", "Together these used 26 vCPU-minutes."]}}